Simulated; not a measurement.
{"formula": "LaScNi2Ga2", "space_group": "P-3m1", "property": "surface energy and work function", "of": {"face": "(1 0 -1 0)", "terminations": ["half a plane of LaSc, with NiGa at 1.23 Å beneath it as cut", "half a plane of LaSc, with NiGa at 1.23 Å beneath it as cut"]}, "method": {"name": "r²SCAN on a slab", "program": "dft", "known_error": "In our r²SCAN tests, work functions were 0.2 eV too low on average and up to 0.7 (37 faces of 16 crystals), and five elements' mean surface energies within 21% of measurement; compounds' are untested."}, "notes": ["The slab has no spin, so any moment that Ni would take up at the face is left out.", "The surface stress is rough: in our test on one face of a metal, it went from 0.8 to 1.9 N/m with the mesh and the thickness.", "The cut leaves half of one plane on each side, and a face that ends in a whole plane can have very different values.", "The cut breaks 10.1 La–Ga (3.26 Å), 10.1 La–Ni (3.30 Å), 10.1 Sc–Ga (2.82 Å), 10.1 Sc–Ni (2.79 Å), 6.7 Ni–Ga (2.47 Å) and 3.4 La–Sc (3.48 Å) bonds per nm², for the two new faces together.", "The slab's two sides end in the same planes, but their atoms may lie differently, so its energy and stress are their means, and any pair of numbers has one for each.", "The slab is bare and stoichiometric. A learned potential (PET-OMat) chose its cut and starting positions, from which r²SCAN relaxed it, with its middle held. A reconstruction may have been missed, and no other thickness was tried."], "caution": "Some of these results are doubtful; see the notes after them.", "structure": {"cell": {"a": 4.274, "c": 6.969}, "sites": [["La", "1a", 0, 0, 0], ["Sc", "1b", 0, 0, 0.5], ["Ni", "2d", "1/3", "2/3", 0.3138], ["Ga", "2d", "1/3", "2/3", 0.6953]], "relaxed_in": "r²SCAN", "starting_structure": "a calculated one from the Alexandria database", "slab": {"atoms": 48, "thickness_A": 14.8, "surface_cell": {"a": 4.27, "b": 13.94, "gamma": 90.0}}}, "values": {"mean_surface_energy_J_per_m2": 1.6, "work_function_eV": [2.91, 2.57], "mean_tensile_surface_stress_averaged_over_directions_N_per_m": 0.9, "outer_atoms_move_out_from_slab_middle_A": [{"La": -0.32, "Sc": -0.13}, {"La": 0.2, "Sc": -0.1}]}, "ground_state": {"method": "r²SCAN", "program": "dft", "energy_above_hull_meV_per_atom": 32, "magnetic_order": "none"}, "notes_on_the_results": {"notes": ["Relaxing forms new Ni–Ga bonds of 2.57 Å in place of severed ones.", "It moves Ga atoms by up to 1.3 Å, so the values are of a face that has rearranged, and may no longer end as it was cut.", "Another cut of this face gives 1.56 J/m², as the mean of its two sides."]}, "run_times": {"this_property": ["The learned potential PET-OMat, first guess at the structure, which DFT may not use (6 atoms): 10 s on 4 vCPUs (AMD EPYC).", "The learned potential PET-OMat, screening and relaxations of candidate slabs, 4 runs (at most 112 atoms): from 40 s (1 face) to 5.2 min (12 faces) on 16 vCPUs, summing to 7.6 min.", "r²SCAN relaxation in a fixed cell, 6 runs (cell with vacuum): from 16 s (12 atoms, 81 k-points, 8 steps) to 2.9 min (30 atoms, 45 k-points, 6 steps) on 16 vCPUs, summing to 10 min.", "r²SCAN single point, 4 runs: from 22 s (6 atoms, 1,690 k-points) to 1.9 min (6 atoms, 1,872 k-points) on 4 vCPUs (Intel Xeon), summing to 4.4 min.", "r²SCAN single point, 8 runs: from 52 s (12 atoms, 1,040 k-points) to 3.3 min (48 atoms, 52 k-points, cell with vacuum) on 16 vCPUs, summing to 12 min.", "Together these used 8.4 vCPU-hours.", "These runs were for 6 cuts of its faces together."]}}